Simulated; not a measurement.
{"formula": "Cu2HgSiTe2Se2", "space_group": "C2", "property": "a calculation that gave no result", "of": {"calculation": "a switching path"}, "method": {"name": "a switching path, for the crystal as relaxed in r²SCAN+rVV10", "program": "The DFT code for the ground state"}, "notes": ["The remaining notes are on the crystal's structure and ground state.", "r²SCAN+rVV10 puts Cu's and Ag's filled d levels too high, so such a compound's gap is typically 0.6 to 1.1 eV too narrow, and can close."], "structure": {"cell": {"a": 12.661, "b": 5.932, "c": 5.909, "beta": 116.7}, "sites": [["Cu", "4c", 0.2499, 0, 0.2774], ["Hg", "2a", 0, 0.507, 0], ["Si", "2b", 0, 0.0332, 0.5], ["Te", "4c", 0.1391, 0.7859, 0.8607], ["Se", "4c", 0.1297, 0.2366, 0.4011]], "relaxed_in": "r²SCAN+rVV10", "starting_structure": "a calculated one from the Open Quantum Materials Database"}, "ground_state": {"method": "r²SCAN+rVV10", "program": "dft", "energy_above_hull_meV_per_atom": 31, "magnetic_order": "none"}, "notes_on_the_results": {"notes": ["The polarisation would be the change from a reference, a non-polar structure halfway to the reversed crystal, and each one that DFT was given couldn't be relaxed, or changed too far as it relaxed. The search found only far references, which take a large shear, or a shift of over 1.2 Å for some atom or 0.56 Å as a root mean square. A real crystal may well not switch by so long a route. Of six far references that were found, DFT was given only the one that a learned potential, PET-OMat, chose after relaxing each itself. No value here is the potential's."]}, "run_times": {"this_calculation": ["The learned potential PET-OMat, screening of polarisation-switching paths (8 atoms, 6 paths): 31 s on 4 vCPUs (AMD EPYC).", "r²SCAN+rVV10 relaxation, 3 runs (8 atoms): from 33 s (240 k-points, 8 steps) to 48 s (560 k-points, 7 steps) on 16 vCPUs (AMD EPYC), summing to 2.0 min.", "Together these used 35 vCPU-minutes."]}}